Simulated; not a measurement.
{"subject": "Diffusion of O as an interstitial along the coincidence interface of tetragonal MoSi2(110) with O-terminated α-quartz SiO2(0001)", "series": ["Interstitials diffusing along the coincidence interface of tetragonal MoSi2(110) with O-terminated α-quartz SiO2(0001), in which the moving element changes", "Diffusion of O as an interstitial along interfaces of MoSi2 (C11b), in which the liner or cap changes"], "method": "Plane-wave PAW r²SCAN, at a cutoff of 540 eV, with no spin–orbit coupling, zero-point energy, tunnelling or entropy. The periodic cell has 260 sites and one defect, 13.6 Å from its images. Its size is fixed, as are the atoms at its second interface, 11.6 Å away. The perfect crystal's cell has 81 sites, and meshes that are about as dense. The perfect crystal's lowest form was also relaxed in r²SCAN in a cell of 432 sites. That changes its lowest energy by -0.08 eV in r²SCAN, -0.08 eV in PBEsol and -0.08 eV in RPBE, and the segregation energies count from there. The perfect crystal's barriers are still the smaller cell's. A learned potential proposed the defect's forms and the hops between them, some of several atoms at once, from 4.5 Å into the MoSi2, where heights are negative, to 1.0 Å beyond the interface. The guest wasn't tried on the sites of the SiO2 or inside that, where it may lie lower. An optimiser of ours then relaxed on r²SCAN's forces the forms that might be lowest, and the forms and saddles of the lowest routes, aiming at 0.03 eV/Å, on 2 k-points and with a Gaussian smearing of 0.25 eV. Those runs had no spin. For some lesser hop it found only a path that stays under the route's top, and no saddle. Hops in which atoms pass from site to site in a ring round the cell, or that take an antisite about half its width from the rest of the defect, were left out. Each relaxed hop was traced from end to end, in steps that move no atom by more than about 1 Å, so a short one may have no points but its ends and its top. No frequencies were calculated. Each energy is a single point on 16 k-points, with a search for lower electronic states, extrapolated from a smearing of 0.15 eV. There the program solves a few k-points and interpolates to the rest, and the search's trials take a coarser mesh. The other methods are such single points on r²SCAN's deciding structures, on 16 k-points, scaled to their own volume of MoSi2: PBEsol (510 eV, lengths × 0.9978) and RPBE (510 eV, lengths × 1.0101). Lengths, charges and moments are r²SCAN's. A route is a chain of hops that carries O on without end, at least partly along the named direction, and its migration barrier is its highest point over that defect's lowest form. Each migration barrier counts from the lowest state in its own cell, so where the interface binds the mover it can have a higher one than the crystal and still carry more.", "known_errors": "In random cases without a gap, a second search, twice as hard and on another potential, changed the easiest direction's value by 0.03 eV on average (2% of the mean value), and by over 0.1 eV in 4 of 32, and the other direction's by 0.02 eV on average (1% of the mean value), and by over 0.1 eV in 3 of 32. In tests, mostly of metals' grain boundaries, a new search in a cell of about twice the area changed the easiest direction's value by 0.15 eV on average (8% of the mean value), and by over 0.1 eV in 7 of 12, and the other direction's by 0.13 eV on average (6% of the mean value), and by over 0.1 eV in 3 of 11. One ordered boundary or interface at 0 K isn't a real one, which is more disordered and has many routes. In MoSi2 and WSi2 a defect's energy can converge slowly with the cell's size. So a weak binding's sign may differ at a lower coverage. ", "lab_check": "This sort missed its lab check, of activation energies along wires' interfaces. Differences between liners or caps were off by 0.39 eV, or 128% of their measured size. Real liners and caps are often amorphous, and ours are crystals.", "clean_interface": {"method": "r²SCAN", "surface_cells_of_wire_and_partner": [9, 7], "angle_between_their_shortest_lattice_vectors_deg": 19.0, "wire_strain_percent": 0, "partner_principal_strains_percent": [4.4, 4.0], "wire_thickness_A": 11.6, "partner_thickness_A": 11.3, "wire_atoms_in_a_full_layer": 27, "wire_atoms_added_at_the_interface": 6, "wires_outer_layers": [{"atoms": 6, "spacing_from_the_partners_first_layer_A": 0.84}, {"atoms": 27, "spacing_from_the_partners_first_layer_A": 2.99}], "pairs_across_the_interface": {"Mo-O": {"shortest_A": 1.95, "within_2.64_A": {"pairs_per_nm2": 2.5, "mean_A": 2.26}}, "Mo-Si": {"shortest_A": 3.43}, "Si-O": {"shortest_A": 1.62, "within_2.12_A": {"pairs_per_nm2": 7.5, "mean_A": 1.64}}, "Si-Si": {"shortest_A": 2.95}}, "work_of_parting_one_layer_within_the_wire_J_m2": 3.98, "partner": "Every layer of it has distorted, by 0.36 to 0.96 Å.", "found_by": "learned potentials' searches over translations and the number of the wire's formula units, with the lowest forms relaxed in r²SCAN. The orientation and termination were chosen, and the interface was kept sharp.", "antisites": "The clean interface already has Mo on a site of the crystal's Si (1.3 Å from the plane). Sites here are named by their atoms in the clean cell. So a guest or vacancy in such an atom's place is really on the other sublattice, and its binding includes that antisite's removal, while the other element in its place restores the crystal's order."}, "doubts": ["Some of these results are doubtful; see the notes after them."], "in_the_perfect_crystal": [{"defect": "O as an interstitial", "searched": {"PET-MAD": {"starts": 34, "forms": 5, "paths": 188}, "r²SCAN": {"forms": 4, "paths": 18, "further_tops_looked_at": 24}}, "forms": [{"form": "A", "O": {"neighbours_A": {"Si": [1.79, 1.79], "Mo": [2.04, 2.04]}, "next_atom_beyond_those_A": 2.54, "Voronoi_volume_A3": 8.7, "Bader_charge_e": -1.67}, "over_the_lowest_form_eV": {"r²SCAN": 0.0}}, {"form": "B", "O": {"neighbours_A": {"Si": [1.6, 1.74], "Mo": [1.98]}, "next_atom_beyond_those_A": 2.5, "Voronoi_volume_A3": 9.4, "Bader_charge_e": -1.72}, "over_the_lowest_form_eV": {"r²SCAN": 0.14}}], "main_hops": [{"hop": 1, "between_forms": ["B", "B"], "atoms_that_move_A": [["O", 0.9]], "O_at_the_top": {"neighbours_A": {"Si": [1.62, 1.92, 1.95], "Mo": [1.99]}, "next_atom_beyond_those_A": 2.79, "Voronoi_volume_A3": 9.2, "Bader_charge_e": -1.74}, "top_over_its_two_ends_eV": {"r²SCAN": [0.05, 0.05]}, "top_over_the_lowest_form_eV": {"r²SCAN": 0.18}}, {"hop": 2, "between_forms": ["B", "A"], "atoms_that_move_A": [["O", 1.44]], "O_at_the_top": {"neighbours_A": {"Si": [1.83, 1.83, 1.88], "Mo": [2.02]}, "next_atom_beyond_those_A": 2.55, "Voronoi_volume_A3": 9.0, "Bader_charge_e": -1.74}, "top_over_its_two_ends_eV": {"r²SCAN": [0.72, 0.86]}, "top_over_the_lowest_form_eV": {"r²SCAN": 0.86}}], "lowest_route_in_any_direction": {"hops_in_a_repeat": 3, "repeat_A": 3.2, "highest_hop": 2, "migration_barrier_eV": {"r²SCAN": 0.86, "PBEsol": 0.87, "RPBE": 0.82}}}], "at_the_interface": [{"defect": "O as an interstitial", "searched": {"PET-OMAT": {"starts": 224, "forms": 90, "paths": 979}, "r²SCAN": {"forms": 51, "paths": 30, "further_tops_looked_at": 54}}, "forms": [{"form": "A", "O": {"height_A": -0.03, "neighbours_A": {"Si": [1.71, 1.71]}, "next_atom_beyond_those_A": 2.57, "Voronoi_volume_A3": 15.5, "Bader_charge_e": -1.65}, "over_the_lowest_form_eV": {"r²SCAN": 0.0}}, {"form": "B", "O": {"height_A": 0.47, "neighbours_A": {"Si": [1.67, 1.72]}, "next_atom_beyond_those_A": 2.61, "Voronoi_volume_A3": 14.2, "Bader_charge_e": -1.7}, "over_the_lowest_form_eV": {"r²SCAN": 0.06}}, {"form": "C", "O": {"height_A": -0.18, "neighbours_A": {"Si": [1.67, 1.78]}, "next_atom_beyond_those_A": 2.32, "Voronoi_volume_A3": 14.0, "Bader_charge_e": -1.65}, "atoms_between_sites": ["O", "O", "Si"], "host_atoms_well_off_their_sites": 1, "over_the_lowest_form_eV": {"r²SCAN": 0.11}}, {"form": "D", "O": {"height_A": 0.96, "neighbours_A": {"Si": [1.68, 1.7]}, "next_atom_beyond_those_A": 2.54, "Voronoi_volume_A3": 13.1, "Bader_charge_e": -1.69}, "atoms_between_sites": ["O", "Si", "Si"], "host_atoms_well_off_their_sites": 1, "over_the_lowest_form_eV": {"r²SCAN": 0.12}}, {"form": "E", "O": {"height_A": -0.27, "neighbours_A": {"Si": [1.7, 1.72]}, "next_atom_beyond_those_A": 2.41, "Voronoi_volume_A3": 14.4, "Bader_charge_e": -1.65}, "over_the_lowest_form_eV": {"r²SCAN": 0.22}}, {"form": "F", "O": {"height_A": -0.22, "neighbours_A": {"Si": [1.68, 1.81]}, "next_atom_beyond_those_A": 2.24, "Voronoi_volume_A3": 14.9}, "over_the_lowest_form_eV": {"r²SCAN": 0.25}}, {"form": "G", "O": {"height_A": 0.25, "neighbours_A": {"Si": [1.61]}, "next_atom_beyond_those_A": 2.13, "Voronoi_volume_A3": 17.0}, "over_the_lowest_form_eV": {"r²SCAN": 0.64}}, {"form": "H", "O": {"height_A": -0.4, "neighbours_A": {"Si": [1.69], "Mo": [2.13, 2.14]}, "next_atom_beyond_those_A": 2.9, "Voronoi_volume_A3": 15.1, "Bader_charge_e": -1.44}, "over_the_lowest_form_eV": {"r²SCAN": 0.74}}, {"form": "I", "O": {"height_A": 0.33, "neighbours_A": {"Si": [1.59]}, "next_atom_beyond_those_A": 2.21, "Voronoi_volume_A3": 15.3, "Bader_charge_e": -1.49}, "over_the_lowest_form_eV": {"r²SCAN": 0.96}}, {"form": "J", "O": {"height_A": 0.6, "neighbours_A": {"Si": [1.68, 1.71]}, "next_atom_beyond_those_A": 2.59, "Voronoi_volume_A3": 14.8, "Bader_charge_e": -1.68}, "atoms_between_sites": ["O", "Si"], "host_atoms_well_off_their_sites": 1, "over_the_lowest_form_eV": {"r²SCAN": 1.22}}], "main_hops": [{"hop": 1, "between_forms": ["E", "F"], "atoms_that_move_A": [["O", 2.57]], "O_at_the_top": {"height_A": -0.76, "neighbours_A": {"Si": [1.66]}, "next_atom_beyond_those_A": 2.02, "Voronoi_volume_A3": 12.5, "Bader_charge_e": -1.5, "moment_muB": 0.03}, "top_over_its_two_ends_eV": {"r²SCAN": [1.73, 1.7]}, "top_over_the_lowest_form_eV": {"r²SCAN": 1.94}}, {"hop": 2, "between_forms": ["H", "G"], "atoms_that_move_A": [["O", 2.51]], "O_at_the_top": {"height_A": 0.26, "neighbours_A": {"Mo": [2.0, 2.0]}, "next_atom_beyond_those_A": 2.37, "Voronoi_volume_A3": 17.2, "Bader_charge_e": -1.06}, "top_over_its_two_ends_eV": {"r²SCAN": [1.27, 1.37]}, "top_over_the_lowest_form_eV": {"r²SCAN": 2.01}}, {"hop": 3, "between_forms": ["I", "B"], "atoms_that_move_A": [["O", 3.12]], "O_at_the_top": {"height_A": 0.07, "neighbours_A": {"Si": [1.7]}, "next_atom_beyond_those_A": 2.13, "Voronoi_volume_A3": 14.7, "Bader_charge_e": -1.48}, "top_over_its_two_ends_eV": {"r²SCAN": [1.12, 2.02]}, "top_over_the_lowest_form_eV": {"r²SCAN": 2.08}}, {"hop": 4, "between_forms": ["F", "J"], "atoms_that_move_A": [["O", 2.11]], "O_at_the_top": {"height_A": 0.45, "neighbours_A": {"Si": [1.82, 1.84, 2.03]}, "next_atom_beyond_those_A": 2.48, "Voronoi_volume_A3": 13.8, "Bader_charge_e": -1.68}, "top_over_its_two_ends_eV": {"r²SCAN": [1.84, 0.86]}, "top_over_the_lowest_form_eV": {"r²SCAN": 2.08}}], "lowest_route_along_[-111]": {"hops_in_a_repeat": 24, "repeat_A": {"[-111]": 20.36, "the normal to [-111]": 11.75}, "highest_hop": 4, "migration_barrier_eV": {"r²SCAN": 2.08, "PBEsol": 1.87}}, "lowest_route_along_the_normal_to_[-111]": {"hops_in_a_repeat": 24, "repeat_A": {"[-111]": 20.36, "the normal to [-111]": 11.75}, "highest_hop": 4, "migration_barrier_eV": {"r²SCAN": 2.08, "PBEsol": 1.87, "RPBE": 2.04}}}], "result": {"in the perfect crystal": {"migration_barrier_eV": {"r²SCAN": 0.86, "PBEsol": 0.87, "RPBE": 0.82}}, "along [-111]": {"migration_barrier_eV": {"r²SCAN": 2.08, "PBEsol": 1.87}}, "along the normal to [-111]": {"migration_barrier_eV": {"r²SCAN": 2.08, "PBEsol": 1.87, "RPBE": 2.04}}, "segregation_energy_eV_negative_if_bound": {"r²SCAN": -4.9, "PBEsol": -4.55, "RPBE": -4.6}, "easiest_top_over_the_lowest_state_in_the_perfect_crystal_eV": {"r²SCAN": -2.82, "PBEsol": -2.68, "RPBE": -2.55}, "with_the_segregation_energy_counted": {"about": "That difference plus the segregation energy is the change in the activation energy of the flux that this defect carries, while it's dilute and in equilibrium with the perfect crystal. A strongly bound one soon fills its sites, and then gains less. Another defect may carry more.", "easiest_direction_less_the_perfect_crystal_eV": {"r²SCAN": -3.67, "PBEsol": -3.55, "RPBE": -3.37}, "agreement": "The methods agree on the sign. In r²SCAN, PBEsol and RPBE that flux has a lower activation energy along the interface. They span 0.30 eV, or 8% of the largest."}, "log10_rates": {"about": "The common logarithm of (kT/h) exp(−E/kT), per second, with that migration barrier as E. The prefactor is assumed, and entropies and correlation are left out, so it may be off by a few powers of ten. It's for a defect that is already there.", "at_100_C": {"easiest direction": {"r²SCAN": -15.2, "PBEsol": -12.4, "RPBE": -14.7, "spread": 2.8}, "perfect crystal": {"r²SCAN": 1.3, "PBEsol": 1.1, "RPBE": 1.8, "spread": 0.7}}, "at_400_C": {"easiest direction": {"r²SCAN": -2.4, "PBEsol": -0.9, "RPBE": -2.1, "spread": 1.5}, "perfect crystal": {"r²SCAN": 6.7, "PBEsol": 6.6, "RPBE": 7.0, "spread": 0.4}}}}, "structures": {"of": "O as an interstitial, at the interface, relaxed in r²SCAN", "cell_A": [[13.5521, 0.0, 0.0], [6.7438, 11.755, 0.0], [-0.2335, 0.089, 22.9267]], "interface_at_z_A": 11.46, "symbols": "Mo Si Si Mo Si Si Mo Si Si Mo Si Si Mo Si Si Mo Si Si Mo Si Si Mo Si Si Mo Si Si Si Si Si Si Si Si Si O O O O O O O O O O O O O O Mo Si Si Mo Si Si Mo Si Si Mo Si Si Mo Si Si Mo Si Si Mo Si Si Mo Si Si Mo Si Si Mo Si Si Mo Si Si Mo Si Si Mo Si Si Mo Si Si Mo Si Si Mo Si Si Mo Si Si Mo Si Si Mo Si Si Mo Si Si Mo Si Si Mo Si Si Mo Si Si Mo Si Si Mo Si Si Mo Si Si Mo Si Si Mo Si Si Mo Si Si Mo Si Si Mo Si Si Mo Si Si Mo Si Si Mo Si Si Mo Si Si Mo Si Si O O O O O O O O O O O O O O Si Si Si Si Si Si Si O O O O O O O O O O O O O O Si Si Si Si Si Si Si O O O O O O O O O O O O O O Si Si Si Si Si Si Si O O O O O O O O O O O O O O Si Si Si Si Si Si Si O O O O O O O O O O O O O O Mo Si Si Si Si Mo O", "lowest_form_A": [[9.69, 11.63, 0.64], [5.21, 1.28, 0.84], [2.94, 2.71, 0.67], [14.15, 11.67, 0.77], [9.55, 1.26, 0.92], [7.4, 2.48, 0.44], [5.17, 3.84, 0.82], [7.38, 5.06, 0.49], [5.2, 6.38, 0.85], [18.68, 11.58, 0.72], [13.56, 1.62, 1.1], [11.52, 3.01, 22.49], [9.67, 3.85, 0.74], [11.93, 5.32, 0.37], [9.69, 6.48, 0.52], [7.37, 7.8, 0.74], [9.78, 9.14, 0.86], [7.35, 10.4, 0.46], [14.16, 3.92, 0.7], [16.52, 5.21, 0.25], [14.22, 6.48, 0.78], [11.91, 7.84, 0.81], [14.21, 8.98, 0.28], [11.92, 10.47, 0.47], [16.52, 7.82, 0.68], [18.68, 9.07, 0.96], [16.35, 10.42, 0.34], [10.86, 0.27, 20.84], [16.52, 6.66, 20.63], [13.0, 10.16, 20.71], [11.74, 5.02, 20.39], [7.98, 8.31, 20.95], [7.0, 3.8, 20.74], [2.15, 1.63, 20.87], [17.23, 10.8, 21.85], [2.8, 5.29, 21.49], [13.62, 8.91, 21.53], [11.55, 3.5, 20.9], [8.48, 7.14, 22.01], [7.43, 2.56, 21.69], [2.37, 0.24, 21.64], [16.38, 7.92, 21.61], [1.94, 2.75, 22.06], [11.59, 6.01, 21.66], [11.33, 1.36, 22.0], [6.74, 5.06, 21.74], [12.47, 11.17, 21.88], [7.2, 9.37, 21.97], [10.79, 9.74, 3.02], [13.07, 11.02, 2.9], [4.03, 0.56, 2.95], [15.33, 9.73, 3.01], [17.55, 11.03, 2.89], [8.54, 0.55, 3.01], [6.3, 1.89, 3.02], [8.58, 3.2, 2.91], [6.31, 4.48, 2.93], [6.3, 9.72, 3.01], [8.55, 11.03, 2.89], [13.08, 0.47, 3.07], [10.84, 1.87, 2.99], [13.05, 3.3, 2.93], [10.81, 4.5, 2.85], [8.56, 5.82, 2.94], [10.82, 7.13, 2.94], [8.52, 8.41, 2.94], [1.8, 1.88, 2.88], [4.05, 3.23, 2.97], [15.32, 4.53, 2.9], [13.08, 5.84, 2.96], [15.36, 7.14, 2.92], [13.06, 8.45, 2.91], [4.04, 5.82, 3.01], [6.31, 7.11, 2.98], [17.54, 8.42, 3.02], [11.94, 7.76, 5.21], [14.21, 9.08, 5.19], [11.94, 10.38, 5.22], [16.46, 7.76, 5.24], [5.17, 9.08, 5.24], [16.44, 10.37, 5.21], [14.18, 11.69, 5.24], [9.72, 1.25, 5.21], [7.44, 2.54, 5.24], [7.42, 7.76, 5.23], [9.68, 9.08, 5.2], [7.41, 10.36, 5.24], [18.71, 11.69, 5.24], [0.68, 1.25, 5.22], [11.95, 2.55, 5.22], [9.7, 3.85, 5.21], [11.95, 5.16, 5.2], [9.67, 6.44, 5.17], [9.65, 11.7, 5.21], [5.2, 1.25, 5.2], [2.9, 2.54, 5.2], [14.21, 3.84, 5.19], [2.91, 5.16, 5.23], [14.19, 6.46, 5.18], [5.17, 3.85, 5.23], [7.45, 5.16, 5.2], [5.15, 6.46, 5.22], [13.09, 5.79, 7.47], [15.34, 7.13, 7.45], [13.07, 8.42, 7.48], [4.03, 5.82, 7.48], [6.3, 7.12, 7.5], [17.62, 8.45, 7.55], [15.33, 9.72, 7.46], [17.58, 11.04, 7.5], [8.57, 0.59, 7.49], [8.57, 5.79, 7.46], [10.82, 7.1, 7.44], [8.55, 8.4, 7.48], [6.28, 9.7, 7.49], [8.52, 11.01, 7.48], [13.06, 0.6, 7.47], [10.82, 1.92, 7.47], [13.07, 3.19, 7.53], [10.83, 4.48, 7.52], [10.8, 9.71, 7.45], [13.06, 11.03, 7.5], [4.03, 0.56, 7.42], [1.78, 1.9, 7.46], [4.07, 3.21, 7.5], [15.33, 4.49, 7.52], [6.31, 1.9, 7.5], [8.6, 3.21, 7.5], [6.29, 4.49, 7.5], [14.33, 3.8, 9.79], [2.98, 5.22, 9.76], [14.21, 6.46, 9.7], [5.17, 3.85, 9.67], [7.47, 5.14, 9.67], [5.16, 6.45, 9.76], [16.45, 7.83, 9.7], [14.19, 9.15, 9.78], [16.4, 10.47, 9.72], [9.76, 3.87, 9.78], [12.08, 5.07, 9.75], [9.73, 6.44, 9.68], [7.46, 7.72, 9.72], [9.74, 9.03, 9.73], [16.62, 8.82, 11.92], [18.69, 11.68, 9.65], [14.14, 1.25, 9.67], [9.78, 1.27, 9.74], [11.97, 7.73, 9.65], [11.87, 10.33, 9.76], [5.11, 1.13, 9.62], [9.58, 11.64, 9.64], [8.9, 11.41, 11.91], [2.95, 2.41, 9.68], [14.13, 11.69, 9.64], [6.75, 1.04, 11.85], [7.56, 2.54, 9.84], [15.78, 9.84, 12.85], [15.31, 4.98, 13.1], [11.38, 8.29, 13.16], [10.05, 3.71, 11.93], [6.32, 6.74, 12.96], [5.27, 1.16, 12.62], [0.81, 0.11, 12.71], [18.23, 8.85, 12.52], [3.47, 3.21, 12.39], [13.56, 7.02, 12.78], [12.47, 2.04, 12.6], [8.71, 5.86, 12.71], [7.82, 0.55, 13.02], [9.57, 10.3, 12.85], [5.49, 7.95, 13.65], [4.45, 2.33, 13.38], [14.32, 6.05, 13.83], [13.32, 1.04, 13.55], [9.4, 4.45, 13.22], [15.15, 11.01, 13.79], [10.37, 9.34, 13.86], [16.35, 11.5, 14.74], [15.26, 6.98, 14.76], [11.25, 10.3, 14.8], [10.58, 4.85, 14.27], [6.57, 8.89, 14.39], [5.52, 3.31, 14.11], [14.29, 1.85, 14.59], [4.36, 7.34, 14.61], [3.41, 1.58, 14.37], [13.2, 5.23, 14.64], [12.26, 0.13, 14.38], [8.23, 3.64, 14.04], [13.95, 10.29, 14.59], [9.24, 8.47, 14.61], [17.78, 11.78, 15.43], [16.65, 7.1, 15.6], [12.67, 10.28, 15.58], [11.75, 5.12, 15.35], [7.84, 8.7, 15.39], [6.9, 3.53, 14.97], [2.17, 1.86, 15.37], [18.09, 10.54, 16.44], [3.36, 5.74, 16.41], [12.7, 8.92, 16.43], [11.87, 3.89, 16.39], [7.6, 7.37, 16.25], [7.01, 2.28, 16.0], [2.24, 0.71, 16.5], [16.52, 8.38, 16.57], [2.36, 3.32, 16.0], [11.47, 6.53, 16.12], [10.9, 1.42, 16.23], [6.7, 4.9, 15.81], [12.7, 11.61, 16.48], [7.97, 10.02, 16.28], [17.34, 9.49, 17.43], [2.69, 4.44, 17.1], [12.02, 7.64, 17.16], [11.32, 2.62, 17.21], [7.25, 5.95, 16.9], [6.57, 1.2, 17.13], [8.48, 11.15, 17.3], [16.26, 10.34, 18.31], [14.82, 4.87, 17.74], [10.76, 8.15, 18.05], [10.01, 3.11, 18.03], [6.1, 6.27, 18.0], [5.41, 1.78, 18.09], [7.2, 11.58, 18.18], [4.92, 8.71, 18.3], [3.74, 3.86, 18.17], [13.23, 7.02, 18.02], [12.48, 2.05, 18.19], [8.62, 5.35, 17.53], [7.93, 0.77, 17.92], [9.69, 10.58, 18.22], [5.56, 7.39, 19.03], [4.54, 2.76, 19.05], [14.17, 5.94, 18.76], [13.24, 0.92, 19.07], [9.35, 4.45, 18.65], [15.34, 11.5, 18.97], [10.35, 9.36, 19.06], [9.57, 0.62, 19.95], [15.38, 6.72, 19.48], [11.72, 9.81, 19.79], [10.56, 5.32, 19.3], [6.85, 7.83, 19.92], [5.61, 3.52, 19.99], [0.78, 1.66, 20.01], [4.43, 6.68, 19.92], [3.44, 1.96, 19.94], [13.22, 5.12, 19.77], [18.89, 11.81, 19.91], [8.22, 4.06, 19.73], [14.14, 10.84, 19.8], [9.26, 8.86, 20.15], [11.96, 2.52, 10.79], [7.61, 6.76, 11.93], [12.29, 7.65, 11.99], [7.36, 10.32, 9.77], [15.62, 3.94, 11.89], [5.13, 9.13, 10.21], [6.96, 2.68, 11.44]], "top_of_the_easiest_route_A": [[9.69, 11.63, 0.64], [5.21, 1.28, 0.84], [2.94, 2.71, 0.67], [14.15, 11.67, 0.77], [9.55, 1.26, 0.92], [7.4, 2.48, 0.44], [5.17, 3.84, 0.82], [7.38, 5.06, 0.49], [5.2, 6.38, 0.85], [18.68, 11.58, 0.72], [13.56, 1.62, 1.1], [11.52, 3.01, 22.49], [9.67, 3.85, 0.74], [11.93, 5.32, 0.37], [9.69, 6.48, 0.52], [7.37, 7.8, 0.74], [9.78, 9.14, 0.86], [7.35, 10.4, 0.46], [14.16, 3.92, 0.7], [16.52, 5.21, 0.25], [14.22, 6.48, 0.78], [11.91, 7.84, 0.81], [14.21, 8.98, 0.28], [11.92, 10.47, 0.47], [16.52, 7.82, 0.68], [18.68, 9.07, 0.96], [16.35, 10.42, 0.34], [10.86, 0.27, 20.84], [16.52, 6.66, 20.63], [13.0, 10.16, 20.71], [11.74, 5.02, 20.39], [7.98, 8.31, 20.95], [7.0, 3.8, 20.74], [2.15, 1.63, 20.87], [17.23, 10.8, 21.85], [2.8, 5.29, 21.49], [13.62, 8.91, 21.53], [11.55, 3.5, 20.9], [8.48, 7.14, 22.01], [7.43, 2.56, 21.69], [2.37, 0.24, 21.64], [16.38, 7.92, 21.61], [1.94, 2.75, 22.06], [11.59, 6.01, 21.66], [11.33, 1.36, 22.0], [6.74, 5.06, 21.74], [12.47, 11.17, 21.88], [7.2, 9.37, 21.97], [10.78, 9.75, 3.02], [13.07, 11.02, 2.9], [4.03, 0.57, 2.94], [15.33, 9.73, 3.0], [17.55, 11.04, 2.89], [8.53, 0.56, 3.01], [6.29, 1.9, 3.01], [8.57, 3.21, 2.91], [6.3, 4.49, 2.93], [6.3, 9.73, 3.01], [8.55, 11.04, 2.89], [13.07, 0.48, 3.07], [10.83, 1.88, 2.98], [13.05, 3.31, 2.93], [10.8, 4.51, 2.86], [8.55, 5.83, 2.94], [10.82, 7.13, 2.94], [8.51, 8.42, 2.94], [1.8, 1.89, 2.88], [4.05, 3.23, 2.97], [15.31, 4.54, 2.9], [13.07, 5.85, 2.96], [15.36, 7.15, 2.92], [13.06, 8.46, 2.92], [4.04, 5.84, 3.01], [6.31, 7.12, 2.98], [17.54, 8.43, 3.02], [11.93, 7.78, 5.21], [14.2, 9.1, 5.19], [11.93, 10.39, 5.22], [16.45, 7.78, 5.25], [5.16, 9.09, 5.25], [16.43, 10.38, 5.21], [14.18, 11.7, 5.23], [9.71, 1.26, 5.2], [7.43, 2.56, 5.22], [7.41, 7.78, 5.24], [9.67, 9.09, 5.21], [7.4, 10.37, 5.24], [18.7, 11.7, 5.23], [0.67, 1.26, 5.21], [11.94, 2.57, 5.21], [9.69, 3.86, 5.2], [11.94, 5.18, 5.22], [9.66, 6.46, 5.19], [9.64, 11.72, 5.2], [5.18, 1.25, 5.19], [2.89, 2.55, 5.19], [14.2, 3.85, 5.18], [2.9, 5.18, 5.23], [14.18, 6.48, 5.18], [5.16, 3.86, 5.22], [7.44, 5.17, 5.22], [5.15, 6.47, 5.22], [13.08, 5.81, 7.47], [15.32, 7.14, 7.47], [13.06, 8.44, 7.45], [4.02, 5.82, 7.47], [6.29, 7.12, 7.53], [17.6, 8.46, 7.55], [15.31, 9.76, 7.48], [17.57, 11.06, 7.51], [8.56, 0.62, 7.45], [8.55, 5.8, 7.46], [10.8, 7.12, 7.48], [8.54, 8.39, 7.51], [6.26, 9.73, 7.5], [8.51, 11.03, 7.48], [13.04, 0.62, 7.48], [10.8, 1.94, 7.44], [13.05, 3.21, 7.52], [10.8, 4.51, 7.55], [10.78, 9.74, 7.45], [13.04, 11.06, 7.5], [4.03, 0.58, 7.42], [1.77, 1.91, 7.45], [4.05, 3.22, 7.46], [15.32, 4.51, 7.52], [6.3, 1.91, 7.46], [8.58, 3.23, 7.51], [6.3, 4.51, 7.49], [14.29, 3.83, 9.78], [2.93, 5.25, 9.74], [14.16, 6.48, 9.72], [5.14, 3.86, 9.62], [7.49, 5.15, 9.73], [5.13, 6.44, 9.77], [16.43, 7.84, 9.72], [14.16, 9.16, 9.77], [16.39, 10.49, 9.76], [9.73, 3.85, 9.79], [12.02, 5.1, 9.74], [9.83, 6.51, 10.1], [7.42, 7.73, 9.73], [9.71, 9.05, 9.68], [16.66, 8.78, 11.93], [18.68, 11.74, 9.66], [14.12, 1.29, 9.67], [9.76, 1.29, 9.69], [11.96, 7.78, 9.6], [11.84, 10.36, 9.77], [5.11, 1.26, 9.63], [9.57, 11.68, 9.64], [8.83, 11.53, 11.89], [2.92, 2.47, 9.64], [14.12, 11.76, 9.68], [6.71, 0.58, 11.89], [7.38, 2.59, 9.73], [15.76, 9.67, 12.93], [15.11, 4.95, 13.07], [11.36, 8.62, 13.13], [10.04, 3.5, 11.95], [6.75, 7.17, 12.94], [5.35, 1.31, 12.46], [0.67, 0.15, 12.61], [18.27, 8.9, 12.48], [3.47, 3.32, 12.39], [13.06, 6.79, 12.82], [12.41, 2.12, 12.64], [8.21, 5.22, 12.83], [7.62, 0.27, 13.19], [9.59, 10.66, 13.0], [5.58, 8.06, 13.62], [4.49, 2.42, 13.32], [14.12, 6.04, 13.8], [13.29, 1.1, 13.54], [9.36, 4.14, 13.28], [15.16, 10.82, 13.93], [10.35, 9.58, 13.91], [16.41, 11.45, 14.69], [15.22, 7.0, 14.55], [11.29, 10.44, 14.89], [10.53, 4.77, 14.24], [6.44, 9.05, 14.58], [5.62, 3.34, 14.02], [14.38, 1.88, 14.48], [4.4, 7.26, 14.42], [3.51, 1.63, 14.34], [13.18, 5.22, 14.83], [12.29, 0.22, 14.46], [8.37, 3.2, 14.22], [14.05, 10.14, 14.87], [9.17, 8.69, 14.58], [17.79, 11.74, 15.47], [16.64, 7.05, 15.39], [12.66, 10.17, 15.71], [11.67, 5.02, 15.38], [7.79, 8.68, 15.42], [6.94, 3.32, 15.0], [2.22, 1.78, 15.32], [18.1, 10.47, 16.42], [3.28, 5.65, 16.18], [12.54, 8.71, 16.34], [11.8, 3.73, 16.33], [7.62, 7.2, 15.98], [6.8, 2.02, 15.95], [2.23, 0.48, 16.29], [16.57, 8.3, 16.42], [2.37, 3.16, 16.11], [11.29, 6.36, 16.23], [10.79, 1.29, 16.37], [6.8, 4.68, 15.89], [12.71, 11.36, 16.79], [7.92, 9.79, 16.57], [17.31, 9.41, 17.36], [2.7, 4.41, 17.06], [11.91, 7.5, 17.19], [11.25, 2.54, 17.26], [7.28, 5.89, 16.85], [6.51, 1.06, 17.21], [8.49, 11.09, 17.32], [16.2, 10.27, 18.21], [14.86, 4.87, 17.75], [10.7, 8.11, 18.1], [9.96, 3.11, 18.06], [6.12, 6.3, 17.92], [5.36, 1.73, 18.13], [7.25, 11.66, 18.16], [4.86, 8.66, 18.29], [3.8, 3.92, 18.13], [13.17, 6.94, 18.03], [12.44, 2.05, 18.24], [8.64, 5.41, 17.57], [7.93, 0.79, 17.95], [9.73, 10.62, 18.25], [5.56, 7.37, 19.01], [4.53, 2.79, 19.04], [14.17, 5.92, 18.77], [13.24, 0.93, 19.09], [9.35, 4.48, 18.67], [15.35, 11.45, 18.94], [10.35, 9.36, 19.07], [9.6, 0.56, 19.9], [15.36, 6.72, 19.49], [11.72, 9.79, 19.79], [10.58, 5.34, 19.3], [6.85, 7.82, 19.91], [5.62, 3.52, 19.98], [0.76, 1.67, 20.04], [4.43, 6.66, 19.9], [3.41, 2.01, 19.91], [13.23, 5.09, 19.79], [18.91, 11.79, 19.93], [8.23, 4.09, 19.75], [14.15, 10.81, 19.8], [9.25, 8.9, 20.17], [11.87, 2.52, 10.82], [8.06, 6.64, 12.05], [11.77, 7.51, 12.03], [7.36, 10.35, 9.79], [15.55, 3.95, 11.88], [5.16, 9.1, 10.06], [9.87, 6.82, 11.92]]}, "notes_on_the_results": {"doubts": ["For O as an interstitial, at the interface: the host can rebuild around it into a structure that is 0.19 eV lower in r²SCAN, at the relaxations' settings. That was set aside, so its forms here are only metastable, and a route through rebuilt ones might have a lower top."]}, "run_times": ["search for forms and paths on the learned potential PET-OMAT, 3 runs (261 atoms): 122 to 12,692 s each on 16 vCPUs (AMD EPYC, AMD EPYC 9755).", "r²SCAN relaxations of forms, paths and saddles in the DFT code, 77 runs (261 atoms): 34 to 9,824 s each on 16 vCPUs (AMD EPYC, AMD EPYC 9755, Intel Xeon, Intel Xeon 6975P-C, Intel Xeon Platinum 8259CL, Intel Xeon Platinum 8375C, Intel Xeon Platinum 8488C).", "search for forms and paths on the learned potential PET-OMAT, 24 runs (261 atoms): 6 to 5,103 s each on 8 vCPUs (AMD EPYC, AMD EPYC 9755, Intel Xeon).", "r²SCAN relaxations of forms, paths and saddles in the DFT code, 5 runs (82 to 261 atoms): 1,279 to 9,235 s each on 32 vCPUs (AMD EPYC 9755).", "r²SCAN relaxations of forms, paths and saddles in the DFT code, 32 runs (261 atoms): 1 to 232 s each on one H100.", "force constants on the learned potential PET-OMAT, from which DFT's optimiser starts, 23 runs (261 atoms): 65 to 156 s each on 8 vCPUs (AMD EPYC 9755).", "r²SCAN single point, with a search for lower electronic states, in the DFT code, 17 runs (260 to 433 atoms): 61 to 111 s each on one H100.", "PBEsol stresses of the perfect crystal, for its lattice, in the DFT code (3 atoms): 20 s on 16 vCPUs (AMD EPYC).", "PBEsol single point, with a search for lower electronic states, in the DFT code, 6 runs (261 to 433 atoms): 28 to 42 s each on one H100.", "RPBE stresses of the perfect crystal, for its lattice, in the DFT code (3 atoms): 19 s on 16 vCPUs (AMD EPYC).", "RPBE single point, with a search for lower electronic states, in the DFT code, 6 runs (261 to 433 atoms): 34 to 42 s each on one H100.", "PBEsol single point, with a search for lower electronic states, in the DFT code (260 atoms): 483 s on 32 vCPUs (Intel Xeon).", "RPBE single point, with a search for lower electronic states, in the DFT code (260 atoms): 374 s on 32 vCPUs (AMD EPYC).", "search for forms and paths on the learned potential PET-MAD, 31 runs (82 atoms): 1 to 1,017 s each on 8 vCPUs (AMD EPYC, AMD EPYC 9755, Intel Xeon).", "r²SCAN relaxations of forms, paths and saddles in the DFT code, 35 runs (82 atoms): 63 to 4,019 s each on 8 vCPUs (AMD EPYC, AMD EPYC 9755, Intel Xeon).", "search for forms and paths on the learned potential PET-MAD (82 atoms): 64 s on 16 vCPUs (Intel Xeon).", "r²SCAN single point, with a search for lower electronic states, in the DFT code, 6 runs (81 to 82 atoms): 327 to 573 s each on 8 vCPUs (AMD EPYC, Intel Xeon).", "PBEsol single point, with a search for lower electronic states, in the DFT code, 4 runs (81 to 82 atoms): 200 to 253 s each on 8 vCPUs (AMD EPYC, Intel Xeon).", "RPBE single point, with a search for lower electronic states, in the DFT code, 4 runs (81 to 82 atoms): 152 to 261 s each on 8 vCPUs (AMD EPYC, Intel Xeon).", "r²SCAN relaxation (82 atoms): 105 s on 8 vCPUs (AMD EPYC).", "rev-vdW-DF2 stresses of the perfect crystal, for its lattice, in the DFT code (3 atoms): 36 s on 16 vCPUs (Intel Xeon).", "rev-vdW-DF2 single point, with a search for lower electronic states, in the DFT code, 2 runs (81 to 82 atoms): 183 to 313 s each on 8 vCPUs (AMD EPYC, Intel Xeon).", "r²SCAN relaxation (433 atoms): 20 s on one H100.", "rev-vdW-DF2 single point, with a search for lower electronic states, in the DFT code, 2 runs (432 to 433 atoms): 29 to 45 s each on one H100."]}